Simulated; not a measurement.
{"formula": "Na3OCl", "space_group": "Pm-3m", "property": "Seebeck coefficient against doping and temperature", "of": {"carriers": "electrons"}, "method": {"name": "Boltzmann equation at a constant relaxation time, on r²SCAN's bands with spin–orbit coupling", "program": "The DFT code and BoltzTraP2 26.3.1", "known_error": "In our only tests with gaps over 1 eV in r²SCAN, on three oxides and TiCoSb, whose gaps reach 2.2 eV, it fell short of all 14 measured coefficients, typically by a third."}, "notes": ["BoltzTraP2 interpolated the bands from 60 k-points that symmetry leaves distinct, and misses further points near the edges by about 1 meV.", "Each mass is that of one parabolic band with as many electrons and the same conductivity or Seebeck coefficient.", "While one sign of carrier conducts, the coefficient depends on how the relaxation time changes with energy, and not on its length. The second set of values has scattering in proportion to the density of states, which in doped crystals missed measurements by more, nearly always falling short, and sometimes had the wrong sign.", "The highest power factor is sought among the dopings of 10¹⁷ to 10²¹ per cm³ that give the coefficient the carriers' own sign, and leave the Fermi level within 0.5 eV of the gap.", "Doping only moves the Fermi level in the static crystal's bands, which is crude at 10²¹ per cm³. Phonon drag and polarons are left out, and whether the crystal can be so doped or so heated isn't calculated.", "The remaining notes are on the crystal's structure and ground state.", "The gap in r²SCAN is typically 20 to 30% too narrow, by our tests."], "caution": "Some of these results are doubtful; see the notes after them.", "values": {"net_doping_per_cm3": [1e+18, 1e+19, 1e+20, 1e+21], "seebeck_coefficient_microvolt_per_K": {"300 K": [-371, -183, -54, null], "600 K": [-461, -267, -102, null], "900 K": [-515, -319, -141, null]}, "seebeck_coefficient_with_scattering_by_density_of_states_microvolt_per_K": {"300 K": [-321, -142, -33, null], "600 K": [-412, -220, -67, null], "900 K": [-464, -269, -99, null]}, "conductivity_over_relaxation_time_1e18_per_ohm_m_s": {"300 K": [0.072, 0.71, 6.7, null], "600 K": [0.069, 0.69, 6.6, null], "900 K": [0.067, 0.67, 6.4, null]}, "fermi_level_above_the_conduction_band_bottom_eV": {"300 K": [-0.05, 0.03, 0.19, null], "600 K": [-0.15, -0.02, 0.18, null], "900 K": [-0.27, -0.09, 0.16, null]}, "conductivity_mass_in_electron_masses": {"300 K": [0.39, 0.4, 0.42, null], "600 K": [0.41, 0.41, 0.43, null], "900 K": [0.42, 0.42, 0.44, null]}, "seebeck_mass_in_electron_masses": {"300 K": [0.38, 0.39, 0.4, null], "600 K": [0.39, 0.39, 0.4, null], "900 K": [0.39, 0.39, 0.4, null]}, "highest_power_factor_over_relaxation_time_1e10_W_per_m_K2_s": {"300 K": 2.6, "600 K": 7.1, "900 K": 13}, "doping_at_that_power_factor_per_cm3": {"300 K": 2e+19, "600 K": 6e+19, "900 K": 1e+20}, "seebeck_coefficient_at_that_power_factor_microvolt_per_K": {"300 K": -132, "600 K": -132, "900 K": -134}, "gap_of_these_bands_eV": 2.73}, "structure": {"cell": {"a": 4.466}, "sites": [["Na", "3c", 0, 0.5, 0.5], ["O", "1b", 0.5, 0.5, 0.5], ["Cl", "1a", 0, 0, 0]], "relaxed_in": "r²SCAN", "starting_structure": "a measured one from the Crystallography Open Database"}, "ground_state": {"method": "r²SCAN", "program": "dft", "energy_above_hull_meV_per_atom": 7, "magnetic_order": "none"}, "notes_on_the_results": {"notes": ["The bands have a gap of 2.73 eV, against a gap of 2.74 eV without spin–orbit coupling.", "Within 0.3 eV of their bottom, the conduction bands have minima at Γ (one valley).", "A null Seebeck coefficient at one doping is where the Fermi level would lie over 0.5 eV beyond the gap, which wasn't calculated."]}, "run_times": {"this_property": ["r²SCAN+SOC single point with band energies, 3 runs (5 atoms, 5×5×5 k-mesh): from 5 s (bands at 8 k-points) to 7 s (bands at 28 k-points) on 4 vCPUs (AMD EPYC), summing to 18 s.", "BoltzTraP2, band interpolation and Boltzmann transport (5 atoms, 4 bands, 60 irreducible k-points): 5 s on 4 vCPUs (AMD EPYC).", "BoltzTraP2, band interpolation and search for valleys (5 atoms, 4 bands, 60 irreducible k-points): 2 s on 4 vCPUs (AMD EPYC).", "Together these used 1.7 vCPU-minutes."]}}